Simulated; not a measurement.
{"formula": "InN", "space_group": "P6_3mc", "property": "point defect", "of": {"defect": "interstitial N"}, "method": {"name": "r²SCAN supercell at one k-point, searched from several starting structures in PBEsol, relaxed in VASP, given its energies by single points in our DFT code, corrected for its size, and set against HSE06's band edges, with VASP's changes of energy in a larger supercell of 140 atoms", "program": "VASP 6.6.1 for the supercells' structures, with our DFT code for their energies, our DFT code for the band edges and the permittivity, and pydefect 0.10.1 for the correction", "known_error": "This sort of defect wasn't checked systematically, but donors' levels deeper than 0.1 eV were 0.4 eV from measured ones on average, and anion vacancies' 0.6 eV; formation energies were 0.5 eV off for Schottky and Frenkel pairs, nearly all in halides, and a like calculation of neutral oxygen vacancies was 0.8 eV off; those tests had no larger supercell and no host whose gap r²SCAN closes. All those tests but the oxygen vacancies' had VASP's energies for the supercells, and not our DFT code's. The cells weren't relaxed again in our DFT code, which would usually change the energies only slightly. A capture's relaxation and emission peak are more sensitive to that."}, "notes": ["Charges from +3 to −3 were calculated, in a supercell of 72 atoms whose images lie 10.6 Å apart. There, at one mean-value k-point, away from Γ, VASP relaxed 30 defect structures with PBEsol, and then, with r²SCAN, the best at each charge that the defect held. A relaxation stops, often at its first step in the second functional, once it is predicted to gain under 4 meV more in the first or 8 meV in the second, and that gain is counted. One that runs out of steps may have up to 50 meV left. The size correction (after Kumagai and Oba) uses a static permittivity of 13.3 to 15.8 by axis, from our DFT code's perturbation theory with r²SCAN. That functional gives this crystal a direct gap of only 0.07 eV, so the permittivity is a rough one, from a coarse k-mesh that avoids the points of high symmetry."], "caution": "Some of these results are doubtful; see the notes after them.", "structure": {"cell": {"a": 3.548, "c": 5.722}, "sites": [["In", "2b", "1/3", "2/3", 0], ["N", "2b", "1/3", "2/3", 0.3794]], "relaxed_in": "r²SCAN", "starting_structure": "a measured one from the Crystallography Open Database"}, "values": {"host_band_gap_eV": 0.67, "stable_charges": [3, 2, 1, 0], "further_charges_may_be_stable": true, "transition_levels": [{"charges": "+3/+2", "above_valence_band_eV": 0.22, "below_conduction_band_eV": 0.45}, {"charges": "+2/+1", "above_valence_band_eV": 0.59, "below_conduction_band_eV": 0.09}, {"charges": "+1/0", "above_valence_band_eV": null, "below_conduction_band_eV": null}], "formation_energy_with_fermi_level_at_valence_band_top_eV": {"+3": 1.05, "+2": 1.27, "+1": 1.86, "0": null}, "formation_energy_with_fermi_level_in_mid_gap_eV": 1.94, "growth_for_these_energies": {"chemical_potentials_from_elements_at_0_K_eV": {"N": -0.2}, "in_equilibrium_with": ["elemental In"]}, "unpaired_electrons": {"+3": 0, "+2": 1, "+1": 2}}, "ground_state": {"method": "r²SCAN", "program": "our DFT code", "energy_above_hull_meV_per_atom": 0, "magnetic_order": "none"}, "notes_on_the_results": {"notes": ["Aligned by the mean electrostatic potential, HSE06's valence-band top lies 0.47 eV below r²SCAN's, and its conduction-band bottom 0.12 eV above r²SCAN's, whose gap is 0.08 eV with the supercell's settings. Unless it is said below, a deep level stays put while those edges move, so its depth changes by that edge's shift.", "The formation energies and levels are from single points in our DFT code with r²SCAN, at the same k-point, on the structures that VASP relaxed: the perfect cell's and the defect's at charges of +3, +2, +1, 0, −1, −2 and −3. The elements' energies are our DFT code's too, as the chemical potentials are. The structures, the spins, the orbitals that decide which states count, the band masses, the changes in the larger supercell and the relaxation that follows a capture are VASP's. So are r²SCAN's own gap and band edges above.", "With r²SCAN, VASP also relaxed the states that are stable or nearly so in a larger supercell, of 140 atoms whose images lie 13.6 Å apart, and corrected them likewise. That changed their energies by −0.32 eV at +3, −0.19 eV at +2 and −0.11 eV at +1. The results include those changes, while the structures, the relaxation that follows a capture and any other state's energy are the first cell's. Counting from the valence-band top, the first cell alone gave (+3/+2) at 0.09 eV; (+2/+1) at 0.51 eV; (+1/0) not settled. A still larger cell might move (+3/+2) and the formation energy by up to as much again, either way.", "The level (+1/0) isn't given: a further electron may well be held like the one before it, but this method can't show how deeply. It isn't known whether the defect can turn negative.", "At a charge of +1, with two unpaired electrons and 76% of the atoms' spin on two N, it has 1 N at 1.29 Å. At a charge of +2, with one unpaired electron and 75% of the atoms' spin on two N, it has 1 N at 1.22 Å. At a charge of +3, it has 1 N at 1.14 Å, and one In atom has moved 0.8 Å away from it.", "By these energies the crystal can't form from N₂ at 1000 K and 1 bar (−1.03 eV for N), so the growth that needs the least of that gas is taken, whether or not it is the best. From its element at 0 K, whatever else that would form, it costs 0.20 eV less.", "No figures are given for its capture of an electron at a charge of +3, since its two charges' structures may be different orientations of the defect.", "That near the valence-band top, and at so high a charge, (+3/+2) may not lie in the gap at all, given the error of the correction for the cell's size. Not every starting structure settled in the search for a distortion that traps an electron at a charge of +3, so a lower state at a charge of +2 may have been missed.", "These further numbers aren't settled. By r²SCAN's own states, at +3, +2, +1, 0, −1, −2 and −3, (+1/0) lies 1.27 eV inside the conduction band. At a charge of +2 the search for a trapped electron found one that is bound by 0.61 eV, but its level reached the gap's other edge, where this method can't follow it.", "These numbers aren't settled, and are only for information. With the Fermi level at the valence-band top, the formation energy came out at 2.52 eV or less at a charge of 0. A bound isn't a run's energy, but that of the next charge with a weakly bound carrier added.", "With the Fermi level at the valence-band top, the formation energy is 6.03 eV at a charge of −1, 9.52 eV at −2 and 12.08 eV at −3. By these runs those charges are never stable, and in a larger cell the defect may not keep them.", "The level (+3/+2) lies inside r²SCAN's own valence band, and would leave the gap if it moved with that edge to HSE06's. Each charge's spin was chosen in PBEsol, at a k-point that splits degenerate levels, so a higher one may be the true one. Only the nearest neighbours are listed, so longer bonds may be left out.", "The remaining notes are on the crystal's structure and ground state.", "In r²SCAN, a gap as narrow as this crystal's is often half the real one, or less."]}, "run_times": {"this_property": ["Our DFT code, r²SCAN single point, 10 runs: from 3 s (4 atoms, 196 k-points) to 2.0 min (73 atoms, 1 k-point, spin-polarised, charged cell) on 4 vCPUs, summing to 11 min.", "Our DFT code, HSE06 single point with band energies, 2 runs (4 atoms, 320 k-points): 15 s (bands at 1 k-point) and 22 s (bands at 3 k-points) on 16 vCPUs (AMD EPYC).", "Our DFT code, r²SCAN single point with band energies (4 atoms, 320 k-points, bands at 4 k-points): 4 s on 4 vCPUs (AMD EPYC).", "Our DFT code, r²SCAN DFPT permittivity and Born charges with their ground state (4 atoms, 144 k-points): 38 s on 4 vCPUs (AMD EPYC).", "Our DFT code, r²SCAN DFPT Γ-point phonons with their ground state (4 atoms, 144 k-points): 2.7 min on 4 vCPUs (AMD EPYC).", "pydefect, finite-size charge corrections, 45 runs: 2 to 5 s each on 4 vCPUs, summing to 1.8 min.", "Its runs, timed or not, include those on the perfect crystal, and any on an element, but not those behind its hull of competing phases."]}}